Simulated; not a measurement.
{"formula": "Ba2LaMoO6", "space_group": "C2/m", "property": "relaxed structure and formation energy", "method": {"name": "r²SCAN+U (U = 2.7 eV on Mo)", "program": "dft", "known_error": "On oxides and halides with a U in our tests, it missed measured formation enthalpies by 0.03 eV per atom and volumes by 1% on average. Its competing phases and elements may have used one too. Put on one zero, their energies agreed within 0.13 meV per atom in nine of ten, but about one magnetic run in fifty ended in another state."}, "notes": ["A learned potential took the relaxation's first steps, and DFT finished it. No distortion of lower symmetry was looked for, except any that an order of spins or orbitals brings, so the crystal may be unstable against one.", "The hull is built from a list of measured and predicted phases of these elements, in the same method. Most of those were relaxed by a learned potential and then loosely by DFT, which in a few left the potential's cell as it was.", "The energies of the metals with a U, and of O₂, F₂ and Cl₂, each have a shift that is fitted to measured formation enthalpies.", "A label such as O1 counts that element's sites, in the structure's order.", "The formation energy is relative to bcc Ba, double hcp La, Mo's fitted energy and O₂'s fitted energy.", "Its gap is called direct or indirect in the zone of the magnetic cell, which is twice as large as the crystal's primitive cell and folds its bands.", "The gap in r²SCAN+U may be too narrow, but a U on Mo or W can also open a gap in a crystal that is really a metal.", "r²SCAN+U can choose the wrong magnetic order, or give one to a crystal that really has none.", "A U can give moments to a compound with one d electron that really has none, as it does the metal SrVO₃, and VO₂, whose ions really pair."], "caution": "Some of these results are doubtful; see the notes after them.", "values": {"formation_energy_eV_per_atom": -2.992, "energy_above_hull_meV_per_atom": 16, "band_gap_eV": 1.09, "gap_is_direct": false, "least_direct_gap_eV": 1.11, "density_g_per_cm3": 6.29, "volume_Å3_per_atom": 15.99, "magnetic_order": "antiferromagnetic", "kind_of_order_is_decided_in_this_method": true, "net_moment_μB_per_formula_unit": 0.0, "dimensions_of_bonding": 3, "is_polar": false, "nearest_neighbours_Å": {"Mo–O": 1.91, "La–O": 2.36, "Ba–O": 2.74}, "neighbours": {"Ba": "12 O at 2.74 to 3.45 Å [distorted BaO₁₂ cuboctahedron]", "La": "6 O (4 at 2.36 and 2 at 2.42 Å) [LaO₆ octahedron]", "Mo": "6 O (2 at 1.91 and 4 at 2.03 Å) [MoO₆ octahedron]", "O1": "1 Mo at 1.91 Å, 1 La at 2.42 Å and 3 Ba (1 at 2.74 and 2 at 3.10 Å)", "O2": "1 Mo at 2.03 Å, 1 La at 2.36 Å and 4 Ba (2 at 2.77 to 2.81 and 2 at 3.26 to 3.36 Å)"}, "shortest_distances_of_other_pairs_Å": {"Ba–Mo": 3.69, "Ba–La": 3.7}, "lowest_mixture_of_other_formulas": [{"formula": "Ba2MoO5", "space_group": "Pna2_1", "share_of_atoms": 0.4, "formation_energy_eV_per_atom": -2.771, "structure_is_by_analogy": true}, {"formula": "Ba2MoO4", "space_group": "Immm", "share_of_atoms": 0.35, "formation_energy_eV_per_atom": -2.735, "structure_is_from": "Alexandria"}, {"formula": "La2O3", "space_group": "P-3m1", "share_of_atoms": 0.25, "formation_energy_eV_per_atom": -3.771, "structure_is_from": "the Materials Project"}], "energy_above_that_mixture_meV_per_atom": 16}, "structure": {"cell": {"a": 10.435, "b": 6.107, "c": 6.168, "beta": 125.54}, "sites": [["Ba", "4i", 0.2471, 0, 0.7376], ["La", "2a", 0, 0, 0], ["Mo", "2d", 0, 0.5, 0.5], ["O", "4i", 0.2807, 0, 0.2126], ["O", "8j", 0.0385, 0.2666, 0.3105]], "relaxed_in": "r²SCAN+U (U = 2.7 eV on Mo)", "before_relaxation": {"source": "a calculated one, made by putting other elements into a structure from the Materials Project or the Crystallography Open Database and relaxing it with the learned potential PET-OMat", "space_group": "C2/m", "cell": {"a": 10.56, "b": 6.149, "c": 6.197, "beta": 125.5}, "sites": [["Ba", "4i", 0.248, 0, 0.7397], ["La", "2a", 0, 0, 0], ["Mo", "2d", 0, 0.5, 0.5], ["O", "4i", 0.2786, 0, 0.2158], ["O", "8j", 0.0353, 0.2665, 0.3058]]}}, "notes_on_the_results": {"notes": ["Through its 12 O, Ba shares faces with 6 Ba, 4 La and 4 Mo, and corners with 12 Ba. Through its 6 O, La shares faces with 8 Ba, and corners with 6 Mo. Through its 6 O, Mo shares faces with 8 Ba, and corners with 6 La.", "Another structure of this formula, one built by analogy with a form of Ba₂GdMoO₆, in space group P-1, lies 2 meV per atom above the crystal, which counts as a tie, and has nearly the same volume.", "The relaxed crystal is itself among the listed phases, one from Alexandria.", "Occupations of the d shells' natural orbitals, out of 1 for each spin, with U = 2.7 eV on Mo: Mo, majority 0.97, 0.41, 0.38, 0.33, 0.32 and minority 0.39, 0.38, 0.28 × 2, 0.23.", "The electrons with a U may settle in several states, and this is the lowest that a search found in this cell."]}, "run_times": {"relaxation_and_ground_state": ["The learned potential PET-MAD, first guess at the structure, which DFT may not use (10 atoms): 10 s on 4 vCPUs (AMD EPYC).", "r²SCAN+U single point, 9 runs: from 14 s (10 atoms, 5×5×5 k-mesh, light settings) to 33 s (10 atoms, 4×4×4 k-mesh, spin-polarised) on 4 vCPUs (AMD EPYC), summing to 3.0 min.", "r²SCAN+U single point, 13 runs (spin-polarised): from 12 s (10 atoms, 144 k-points, light settings) to 28 s (10 atoms, 6×6×6 k-mesh) on 16 vCPUs (AMD EPYC), summing to 3.7 min.", "r²SCAN+U search for the lowest filling of the orbitals, 2 runs (spin-polarised, light settings): 30 s (20 atoms, 8 k-points) and 78 s (10 atoms, 16 k-points) on 4 vCPUs (AMD EPYC).", "r²SCAN+U relaxation, 3 runs (10 atoms, spin-polarised): from 23 s (6×6×6 k-mesh, 2 steps) to 67 s (5×5×5 k-mesh, 16 steps) on 16 vCPUs (AMD EPYC), summing to 2.1 min.", "r²SCAN+U single point with band energies, 2 runs (20 atoms, 108 k-points, spin-polarised): 36 s (bands at 66 k-points) and 64 s (bands at 133 k-points) on 16 vCPUs (AMD EPYC).", "Together these used 2.3 vCPU-hours."]}}